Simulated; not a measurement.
{"formula": "V4O5F7", "space_group": "P1", "property": "effective masses", "method": {"name": "r²SCAN+U without spin–orbit coupling or phonons, as the bare bands' conductivity masses, averaged over each edge's carriers at 300 K", "program": "The DFT code and BoltzTraP2 26.3.1"}, "notes": ["A carrier's mass is the harmonic mean over directions.", "The distance to the next band is the least at one k-point, among the states within 0.1 eV of the edge.", "The moments are held in their order, which a real crystal may have lost at 300 K. Another order, even of nearly the same energy, can halve or double a heavy mass.", "Values are capped at 50 mₑ. A heavier mass is only rough, and the interpolation's noise can make it far too light.", "These masses can depend strongly on the U, and with the same U two codes differed by a quarter in one of our tests. Real carriers in such a crystal may hop as small polarons, which are left out.", "The remaining notes are on the crystal's structure and ground state.", "In our tests on five chlorides and bromides, the gap in r²SCAN with a U was up to 1.5 eV too narrow. We have tested no fluoride, whose gap may be several eV too narrow.", "r²SCAN+U can choose the wrong magnetic order, or give one to a crystal that really has none.", "A U can give moments to a compound with one d electron that really has none, as it does the metal SrVO₃, and VO₂, whose ions really pair."], "caution": "Some of these results are doubtful; see the notes after them.", "structure": {"cell": {"a": 5.125, "b": 5.328, "c": 7.307, "alpha": 87.17, "beta": 89.88, "gamma": 89.87}, "sites": [["V", "1a", 0, 0, 0], ["V", "1a", -0.0008, 0.0667, 0.5123], ["V", "1a", 0.49, 0.492, 0.0159], ["V", "1a", 0.5014, 0.5771, 0.5255], ["O", "1a", 0.2426, 0.818, 0.9597], ["O", "1a", 0.2401, 0.2462, 0.5539], ["O", "1a", 0.5522, 0.543, 0.748], ["O", "1a", 0.6691, 0.2449, 0.0458], ["O", "1a", 0.6722, 0.8219, 0.4626], ["F", "1a", 0.0607, 0.0382, 0.2559], ["F", "1a", 0.1653, 0.3234, 0.9561], ["F", "1a", 0.1728, 0.7406, 0.5505], ["F", "1a", 0.3682, 0.5307, 0.2641], ["F", "1a", 0.7419, 0.329, 0.4532], ["F", "1a", 0.7473, 0.7435, 0.0671], ["F", "1a", 0.8544, 0.0291, 0.7557]], "relaxed_in": "r²SCAN+U (U = 1 eV on V)", "starting_structure": "a calculated one from the Materials Project"}, "values": {"electron_mass_mₑ": 4.0, "electron_masses_by_direction_mₑ": {"along [110]": 2.2, "at 2° from [1−10]": 3.6, "normal to the ab plane": "over 50"}, "electron_density_of_states_mass_mₑ": 5.8, "effective_density_of_conduction_states_at_300_K_per_cm3": 3.5e+20, "distance_to_the_next_conduction_band_of_its_spin_eV": 0.1, "hole_mass_mₑ": 23, "hole_masses_by_direction_mₑ": {"along [110]": 7.9, "at 6° from the normal to the ab plane": "over 50", "at 6° from [1−10]": "over 50"}, "hole_density_of_states_mass_mₑ": 17, "effective_density_of_valence_states_at_300_K_per_cm3": 1.8e+21, "distance_to_the_next_valence_band_of_its_spin_eV": 0.12}, "ground_state": {"method": "r²SCAN+U", "program": "dft", "energy_above_hull_meV_per_atom": 30, "magnetic_order": "antiferromagnetic", "kind_of_order_is_decided_in_this_method": false}, "notes_on_the_results": {"notes": ["Electrons: 2.16 mₑ along [110], 3.62 at 2° from [1−10] and 490 normal to the ab plane, with a harmonic mean of 4.04. Their density-of-states mass, with all bands and valleys, is 5.78 mₑ. At the edge's own wavevector, the next band of its spin lies 0.14 eV higher. Among the states within 0.1 eV of the edge, that vertical distance falls to about 0.10 eV.", "Holes: 7.90 mₑ along [110], 680 at 6° from the normal to the ab plane and 4500 at 6° from [1−10], with a harmonic mean of 23.4. Their density-of-states mass, with all bands and valleys, is 17.1 mₑ. At the edge's own wavevector, the next band of its spin lies 0.14 eV lower. Among the states within 0.1 eV of the edge, that vertical distance falls to about 0.12 eV.", "The gap of these bands, 1.52 eV, is well under HSE06's, 3.05, but HSE06 can overstate the gaps of such compounds, so either may be the nearer.", "The magnetic cell is twice as large as the crystal's primitive cell. That folds the bands, so the next band can be the same one, brought from another wavevector.", "The remaining notes are on the crystal's structure and ground state.", "Another structure of this formula, one from the Materials Project in space group P1 too but with its atoms arranged differently, lies 24 meV per atom below the crystal.", "The magnetic order is undecided, since the lowest states are too close to rank with confidence.", "The gap depends on the order: in r²SCAN+U and on the same k-points, another state, with a net moment of 1.0 μB per formula unit, has a gap that is 0.08 eV narrower."], "on_the_method": {"known_error": "We have no test on magnets or on bands as narrow as its electrons' and holes', whose masses depend strongly on the functional and the U, and whose real carriers often hop as small polarons."}}, "run_times": {"this_property": ["r²SCAN+U single point with band energies, 4 runs (32 atoms, 96 k-points, spin-polarised): from 2.1 min (bands at 76 k-points) to 7.2 min (bands at 320 k-points) on 16 vCPUs (Intel Xeon), summing to 23 min.", "BoltzTraP2, band interpolation and Boltzmann transport (32 atoms, 14 bands, 333 irreducible k-points): 5 s on 4 vCPUs (AMD EPYC).", "Together these used 6.1 vCPU-hours."]}}